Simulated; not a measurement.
{"formula": "BaGd2CoO5", "space_group": "Immm", "property": "altermagnetism and spin splitting", "method": {"name": "r²SCAN+U (U = 2.3 eV on Co)", "program": "dft", "known_error": "Its classing of a given order agreed with a second analysis for all 137 antiferromagnets in our tests, so it is as sure as the calculated order and structure."}, "notes": ["The remaining notes are on the crystal's structure and ground state.", "In our tests on oxides, the gap in r²SCAN with a U missed measured ones by 0.5 eV on average, and was about as often too wide as too narrow.", "r²SCAN+U can choose the wrong magnetic order, or give one to a crystal that really has none."], "structure": {"cell": {"a": 3.779, "b": 5.841, "c": 11.611}, "sites": [["Ba", "2a", 0, 0, 0], ["Gd", "4j", 0.5, 0, 0.2964], ["Co", "2c", 0.5, 0.5, 0], ["O", "2d", 0.5, 0, 0.5], ["O", "8l", 0, 0.242, 0.3512]], "relaxed_in": "r²SCAN+U (U = 2.3 eV on Co)", "starting_structure": "a measured one from the Crystallography Open Database"}, "values": {"is_altermagnet": false, "largest_spin_moment_within_a_sphere_μB": 6.86}, "ground_state": {"method": "r²SCAN+U", "program": "dft", "energy_above_hull_meV_per_atom": 0, "magnetic_order": "antiferromagnetic"}, "notes_on_the_results": {"notes": ["In the calculated order, Co spins are opposed in all of the Co–Co pairs at 3.78 Å. In the calculated order, Gd spins are opposed in half of the Gd–Gd pairs at 3.64 Å and in all at 3.78 Å. The real crystal's pattern can be another.", "It isn't an altermagnet, since a translation takes one spin's atoms to the other's, which makes the two spins' bands the same at every k-point. None of the orders that were searched is one."]}}